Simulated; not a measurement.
{"what": "The passage of one Pt atom through graphene with no defect, at 2% biaxial tension.", "series": ["Metals through graphene with no defect, at 2% biaxial tension (the metal changes)", "Pt through graphene with no defect, under biaxial tension (the strain changes)"], "method": "Plane-wave PAW DFT in our DFT code, with a smooth cutoff about 570 eV, Gaussian smearing of 0.05 eV, a dipole correction and a search for lower electronic states at each minimum and top. Structures, and every value that names no other method, are from r²SCAN+rVV10 on a shifted 2×2 k-mesh, at its own lattice constant. The values of HSE06+rVV10, rev-vdW-DF2, RPBE are single points at those structures, and not their own minima or saddles. HSE06's rVV10 has our DFT code's own fitted damping. RPBE has no dispersion. Each value under energies includes the change that r²SCAN+rVV10 gave on a shifted 4×4 k-mesh. The periodic cell is neutral, with one guest, and the sheet free-standing, with no substrate, metal film or field. Energies are static, with no zero-point or thermal terms, and with collinear spin and no spin–orbit coupling.", "search": "The learned potential PET-MAD-S 1.6 proposed the structures: it dropped the atom on up to ten spots of each face (or of one, where they're alike) and put it at 16 random places in the sheet, all within 2.3 Å of the cell's middle, and relaxed 6 ways through, of which 2 had their minima relaxed in DFT. The minima and tops given here were then relaxed in r²SCAN+rVV10, with every atom free and the cell fixed, the tops by a climbing elastic band. The atom was also dropped on any of the usual sites that those lacked in r²SCAN+rVV10 itself. The path is the lowest over all those hops, which may be joined through copies by symmetry. Hops that looked far lower than the highest weren't climbed. No path was tried on which the atom stays behind in place of one of the sheet's, so a lower route may exist.", "lab_check": "The barriers are unchecked, as we found no measured one for a metal's passage through a known opening. Against related measurements, mostly on supported sheets or bulk crystals, r²SCAN+rVV10 missed two of our marks. Taking a top under the free atom's energy plus 0.3 eV as passable, it gave 4 of 5 reported outcomes (3 of them inferred with DFT's help), but not the only one that was blocked, Au at bilayer silica. For K on graphene it gave a binding 46% (0.46 eV) stronger, and a height just over 7% lower, than those on graphite, against marks of 25% and 7%. It met our marks on 6 bond lengths in graphene's holes (1.2% off on average; 4 are EXAFS fits of N-doped carbon powders) and on adatoms' sites and magnetism (5 of 6 right, but not Co's site).", "known_errors": "The search can miss a lower path or minimum. A second one, with other random starts and twice the effort, moved 5 of 58 random cases' barriers by over 0.1 eV: one down by 0.4 eV (53%), and four up by 8 to 14%. Another learned potential led DFT to a barrier over 0.1 eV lower in 2 of 27 (by 4 to 5%), and to such a deeper minimum in 1 of 28 (by 7% of its binding). Cells about twice as large moved 10 barriers by 0.05 eV on average (1.5% of their mean, but 45% of the smallest), and their binding energies by up to 7%, though the cases that depend most on the k-mesh weren't among them. In 4 cases VASP, on the same structures, differed by up to 0.02 eV in the barrier (at most 8%) and up to 0.13 eV in the binding energy (29% of that one).", "definitions": "A minimum counts if the guest has pulled none of the sheet's atoms from its place, or else only where no other was found. A landing is the lowest such one that an atom dropped from that side relaxed into, which can lie within the sheet, or at which the proposed paths stopped at over 0.5 Å from the middle on that side, if the way from there has the same top. A barrier is the path's top over that landing, so it leaves out the energy to get away again afterwards. The binding energy is the free atom's and the empty sheet's, less that of the deepest minimum that counts, which needn't lie on the path. A height is over the sheet's middle plane, as that lies about the atom. The solid metal is fcc Pt.", "empty_sheet": {"cell": "C72", "unstrained_lattice_constant_A": 2.455, "faces_are_alike": true, "widest_straight_channel_radius_to_the_nuclei_A": 1.45, "buckling_A": 0.0, "cell_moment_muB": {"r²SCAN+rVV10": 0.0, "HSE06+rVV10": 0.0, "rev-vdW-DF2": 0.0, "RPBE": 0.0}, "work_function_of_the_upper_face_eV": 4.44}, "free_atom_moment_muB": {"r²SCAN+rVV10": 2.0, "HSE06+rVV10": 2.0, "rev-vdW-DF2": 2.0, "RPBE": 2.0}, "outcome": "In r²SCAN+rVV10 the cell's moment is 0 μB at the upper landing and 2 at the top, so the barrier assumes that the spin changes freely on the way.", "energies": {"barrier_from_above_eV": {"r²SCAN+rVV10": 8.76, "HSE06+rVV10": 9.35, "rev-vdW-DF2": 8.68, "RPBE": 8.73}, "binding_energy_eV": {"r²SCAN+rVV10": 1.89, "HSE06+rVV10": 1.75, "rev-vdW-DF2": 1.97, "RPBE": 1.18}, "top_over_the_free_atom_eV": {"r²SCAN+rVV10": 6.87, "HSE06+rVV10": 7.6, "rev-vdW-DF2": 6.71, "RPBE": 7.55}, "deepest_minimum_over_the_solid_metal_eV": {"r²SCAN+rVV10": 4.22}, "top_over_the_solid_metal_eV": {"r²SCAN+rVV10": 12.98}}, "agreement": {"barrier_from_above": "The 4 functionals span 0.67 eV (8% of r²SCAN+rVV10's value), and agree on the sign.", "binding_energy": "The 4 functionals span 0.79 eV (42% of r²SCAN+rVV10's value), and agree on the sign.", "top_over_the_free_atom": "The 4 functionals span 0.89 eV (13% of r²SCAN+rVV10's value), and agree on the sign."}, "rates": {"about": "log₁₀ of the passages a second of an atom at the upper landing, by Arrhenius's law with an assumed, and not calculated, attempt frequency of 10¹³ per second. It leaves out getting away on the far side, and the atom's leaving by easier ways.", "at_100_C": {"r²SCAN+rVV10": -105.3, "HSE06+rVV10": -113.3, "rev-vdW-DF2": -104.2, "RPBE": -104.9, "spread_in_decades": 9.0}, "at_400_C": {"r²SCAN+rVV10": -52.6, "HSE06+rVV10": -57.0, "rev-vdW-DF2": -52.0, "RPBE": -52.4, "spread_in_decades": 5.0}}, "landing_from_above": {"height_A": 2.03, "nearest_neighbours_A": {"C": [2.07, 2.07]}, "guest_hirshfeld_moment_muB": 0.0, "guest_bader_charge_e": 0.04, "largest_move_of_a_sheet_atom_A": 0.2, "cell_moment_muB": {"r²SCAN+rVV10": 0.0, "HSE06+rVV10": 0.0, "rev-vdW-DF2": 0.0, "RPBE": 0.0}, "work_function_of_the_upper_face_eV": 4.28}, "top_of_the_path": {"height_A": 0.53, "nearest_neighbours_A": {"C": [1.96, 1.98, 2.0, 2.02]}, "guest_hirshfeld_moment_muB": 0.46, "guest_bader_charge_e": 0.49, "sheet_bonds_opened": ["C–C from 1.45 to 3.23 Å", "C–C from 1.45 to 3.31 Å"], "largest_move_of_a_sheet_atom_A": 2.16, "cell_moment_muB": {"r²SCAN+rVV10": 2.0, "HSE06+rVV10": 2.0, "rev-vdW-DF2": 2.0, "RPBE": 2.0}, "work_function_of_the_upper_face_eV": 4.78, "energy_of_bending_the_sheet_alone_eV": 13.54}, "path": {"about": "From above to below, in r²SCAN+rVV10, without the finer mesh. Energies count from the landing from above, and the images' include the smearing's entropy.", "steps": [{"minimum_eV": 0.0, "height_A": 2.03, "nearest_neighbours_A": {"C": [2.07, 2.07]}}, {"hop": "climbed", "top_eV": 7.45, "images_height_A": [2.03, 2.06, 1.87, 1.39, 1.04, 1.02], "images_eV": [0.0, 0.42, 3.16, 7.45, 7.21, 7.21], "images_cell_moment_muB": [0.0, 0.0, 0.0, 0.0, 0.0, 0.0]}, {"minimum_eV": 7.21, "height_A": 1.02, "nearest_neighbours_A": {"C": [1.94, 1.94, 2.02, 2.03]}}, {"hop": "climbed", "top_eV": 8.79, "images_height_A": [1.02, 0.87, 0.53, -0.35, -0.87], "images_eV": [7.21, 7.4, 8.79, 6.89, 6.73], "images_cell_moment_muB": [0.0, 0.0, 2.0, 0.0, 0.0]}, {"minimum_eV": 6.73, "height_A": -0.87, "nearest_neighbours_A": {"C": [1.99, 1.99, 2.18, 2.21, 2.27, 2.28]}}, {"hop": "climbed", "top_eV": 7.03, "images_height_A": [-0.87, -1.39, -1.71, -1.82, -2.03], "images_eV": [6.73, 6.93, 7.03, 1.13, 0.0], "images_cell_moment_muB": [0, 0, 0, 0, 0]}, {"minimum_eV": 0.0, "height_A": -2.03, "nearest_neighbours_A": {"C": [2.07, 2.07]}}], "higher_paths_tops_eV": [9.11]}, "structures": {"about": "Cartesian positions in Å, from r²SCAN+rVV10, of the guest and of 24 of the sheet's atoms about its way.", "cell": [[15.023, 0.0, 0.0], [-7.512, 13.01, 0.0], [0.0, 0.0, 14.0]], "empty": ["C 0.00 1.45 0.00", "C 1.25 0.72 0.00", "C -1.25 3.61 0.00", "C 0.00 2.89 0.00", "C 2.50 -2.89 0.00", "C 1.25 -0.72 0.00", "C 2.50 -1.45 0.00", "C 2.50 1.45 0.00", "C 3.76 0.72 0.00", "C 1.25 3.61 0.00", "C 2.50 2.89 0.00", "C 3.76 -0.72 0.00", "C -3.76 0.72 0.00", "C -2.50 -2.89 0.00", "C -1.25 -3.61 0.00", "C -3.76 -0.72 0.00", "C -2.50 -1.45 0.00", "C -2.50 1.45 0.00", "C -1.25 0.72 0.00", "C -2.50 2.89 0.00", "C 0.00 -2.89 0.00", "C 1.25 -3.61 0.00", "C -1.25 -0.72 0.00", "C 0.00 -1.45 0.00"], "landing_from_above": ["Pt 0.62 -1.08 2.13", "C 0.00 1.45 0.02", "C 1.26 0.75 0.07", "C -1.25 3.62 -0.03", "C 0.00 2.90 -0.01", "C 2.51 -2.89 0.02", "C 1.27 -0.71 0.20", "C 2.53 -1.46 0.07", "C 2.51 1.46 0.03", "C 3.76 0.72 0.03", "C 1.25 3.62 -0.01", "C 2.51 2.90 0.00", "C 3.77 -0.73 0.03", "C -3.76 0.72 -0.02", "C -2.51 -2.89 0.02", "C -1.25 -3.62 0.03", "C -3.76 -0.72 -0.01", "C -2.51 -1.44 0.02", "C -2.51 1.45 -0.02", "C -1.26 0.72 0.01", "C -2.51 2.89 -0.03", "C 0.00 -2.92 0.07", "C 1.25 -3.62 0.02", "C -1.28 -0.71 0.07", "C -0.02 -1.46 0.20"], "top_of_the_path": ["Pt 0.28 -0.58 0.96", "C -0.08 1.62 -0.28", "C 1.12 0.92 -0.02", "C -1.30 3.71 -0.31", "C -0.05 3.02 -0.29", "C 2.58 -3.03 0.26", "C 1.76 -1.61 1.87", "C 2.69 -1.70 0.82", "C 2.42 1.48 0.05", "C 3.69 0.70 0.22", "C 1.23 3.69 -0.20", "C 2.46 2.93 -0.09", "C 3.77 -0.76 0.39", "C -3.81 0.78 -0.23", "C -2.45 -2.84 0.20", "C -1.23 -3.63 0.40", "C -3.78 -0.66 -0.12", "C -2.51 -1.35 0.00", "C -2.60 1.56 -0.31", "C -1.37 0.88 -0.31", "C -2.57 2.99 -0.32", "C 0.13 -3.15 0.82", "C 1.34 -3.74 0.25", "C -1.38 -0.51 -0.08", "C 0.56 -2.33 1.90"]}, "run_times": ["relaxation with r²SCAN+rVV10 in our DFT code (2 atoms): 4 s on 8 vCPUs (AMD EPYC).", "starting structures, relaxed by the learned potential PET-MAD-S 1.6 (72 atoms): 87 s on 4 vCPUs (AMD EPYC).", "r²SCAN+rVV10 relaxations in our DFT code, with searches for lower electronic states, 10 runs (72 to 73 atoms): 101 to 604 s each on 16 vCPUs (AMD EPYC, Intel Xeon).", "a search for resting places and paths, by the learned potential PET-MAD-S 1.6 (73 atoms): 1,092 s on 8 vCPUs (Intel Xeon).", "r²SCAN+rVV10 climbing elastic band in our DFT code, with a search for lower electronic states at its top, 4 runs (73 atoms): 777 to 2,578 s each on 16 vCPUs (AMD EPYC).", "single points in our DFT code, with searches for lower electronic states, by r²SCAN+rVV10, rev-vdW-DF2, RPBE, 4 runs (1 to 73 atoms): 229 to 1,677 s each on 16 vCPUs (AMD EPYC, Intel Xeon).", "HSE06+rVV10 single point in our DFT code, started from r²SCAN+rVV10's, with searches for lower electronic states, 2 runs (73 atoms): 50 to 54 s each on one H100.", "single points in our DFT code, with searches for lower electronic states, by r²SCAN+rVV10 (72 atoms): 497 s on 16 vCPUs (Intel Xeon).", "HSE06+rVV10 single point in our DFT code, started from r²SCAN+rVV10's, with searches for lower electronic states, 2 runs (1 to 72 atoms): 28 to 45 s each on one H200.", "r²SCAN+rVV10 relaxation of the solid metal in our DFT code (1 atoms): 10 s on 8 vCPUs (AMD EPYC)."]}